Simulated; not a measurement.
{"formula": "C16H26B2N2O8", "space_group": "P1", "property": "band gap under pressure", "method": {"name": "r²SCAN+rVV10, from cells of slightly less and more volume with the shape and atoms relaxed, at 0 K", "program": "dft", "known_error": "In our tests of r²SCAN on nine mostly stiff crystals without moments, the gap's dE/d ln V was on average 1.0 eV from the measured one and its dE/dP 7 meV per GPa, though a soft crystal's error per GPa can be many times that."}, "notes": ["Its molecules, chains or layers are only weakly bound to one another, so the modulus, and any slope per GPa, is rough.", "The remaining notes are on the crystal's structure and ground state.", "In a crystal of molecules, the gap in r²SCAN+rVV10 was typically 35 to 45% narrower than by G₀W₀ in our tests."], "caution": "Some of these results are doubtful; see the notes after them.", "values": {"gap_slope_with_pressure_meV_per_GPa": -31.7, "gap_slope_with_log_volume_eV": 0.45, "least_direct_gap_slope_with_log_volume_eV": 0.45, "hydrostatic_bulk_modulus_GPa": 14.1}, "structure": {"cell": {"a": 6.709, "b": 7.265, "c": 9.819, "alpha": 81.24, "beta": 71.98, "gamma": 82.06}, "sites": [["C", "1a", 0, 0, 0], ["C", "1a", 0.0092, 0.2706, 0.4294], ["C", "1a", 0.0443, 0.8957, 0.1214], ["C", "1a", 0.1597, 0.0687, 0.8831], ["C", "1a", 0.1795, 0.589, 0.8274], ["C", "1a", 0.1835, 0.3794, 0.3241], ["C", "1a", 0.1857, 0.727, 0.6912], ["C", "1a", 0.2229, 0.3605, 0.1644], ["C", "1a", 0.2555, 0.8639, 0.1203], ["C", "1a", 0.3716, 0.0281, 0.8785], ["C", "1a", 0.3871, 0.6982, 0.5691], ["C", "1a", 0.4159, 0.9243, 0], ["C", "1a", 0.4608, 0.3681, 0.1004], ["C", "1a", 0.5459, 0.2551, 0.2176], ["C", "1a", 0.9038, 0.5288, 0.7405], ["C", "1a", 0.9533, 0.5353, 0.8805], ["H", "1a", 0.0296, 0.6995, 0.5414], ["H", "1a", 0.1214, 0.1498, 0.7905], ["H", "1a", 0.1454, 0.5257, 0.3435], ["H", "1a", 0.1312, 0.4725, 0.1166], ["H", "1a", 0.1702, 0.8711, 0.7139], ["H", "1a", 0.178, 0.2267, 0.1516], ["H", "1a", 0.2234, 0.6546, 0.9052], ["H", "1a", 0.29, 0.4656, 0.7992], ["H", "1a", 0.2942, 0.7895, 0.2149], ["H", "1a", 0.3647, 0.211, 0.4395], ["H", "1a", 0.4382, 0.4253, 0.3881], ["H", "1a", 0.5013, 0.5125, 0.0828], ["H", "1a", 0.5237, 0.3079, -0.0014], ["H", "1a", 0.5777, 0.8912, 0.0016], ["H", "1a", 0.5388, 0.1057, 0.2194], ["H", "1a", 0.5756, 0.7343, 0.3104], ["H", "1a", 0.6297, 0.2465, 0.5519], ["H", "1a", 0.7028, 0.2807, 0.2158], ["H", "1a", 0.7379, 0.5366, 0.7472], ["H", "1a", 0.7598, 0.741, 0.4612], ["H", "1a", 0.866, 0.0902, 0.6535], ["H", "1a", 0.8472, 0.6428, 0.9413], ["H", "1a", 0.8385, 0.0269, 0.9964], ["H", "1a", 0.883, 0.8146, 0.6784], ["H", "1a", 0.938, 0.4015, 0.9485], ["H", "1a", 0.9898, 0.4083, 0.6866], ["B", "1a", 0.5522, 0.0944, 0.7417], ["B", "1a", 0.8639, 0.8147, 0.2517], ["O", "1a", 0.0609, 0.1535, 0.5247], ["O", "1a", 0.3728, 0.6556, 0.4525], ["O", "1a", 0.5025, 0.2121, 0.6324], ["O", "1a", 0.5515, 0.722, 0.5957], ["O", "1a", 0.6828, 0.7874, 0.2249], ["O", "1a", 0.7564, 0.0352, 0.7401], ["O", "1a", 0.8294, 0.3119, 0.4145], ["O", "1a", 0.8926, 0.7749, 0.385], ["N", "1a", 0.391, 0.3153, 0.354], ["N", "1a", 0.9932, 0.7013, 0.6511]], "relaxed_in": "r²SCAN+rVV10", "starting_structure": "a measured one from the Crystallography Open Database"}, "ground_state": {"method": "r²SCAN+rVV10", "program": "dft", "energy_above_hull_meV_per_atom": 142, "band_gap_eV": 4.37, "magnetic_order": "none"}, "notes_on_the_results": {"notes": ["With 2% less and more volume (steps of 0.02 in ln V), and the shape and atoms relaxed, the pressure changes by +0.31 and −0.26 GPa, which is a bulk modulus of 14.1 GPa. Each 1% of volume changes a by 0.33%, b by 0.65% and c by 0.13%, and the angles too.", "The r²SCAN+rVV10 gap changes by −9 meV when squeezed and by +9 meV when stretched, so dE/d ln V is 0.45 eV and dE/dP is −31.7 meV per GPa.", "The gap stays direct, so the least direct gap has nearly the same slope.", "A slope of under 1 eV in the volume is within the method's error, so even its sign is unsure.", "The remaining notes are on the crystal's structure and ground state.", "Its volume ends 7% smaller than in the measured structure from which it began. The calculation leaves out thermal and zero-point expansion."]}, "run_times": {"this_property": ["r²SCAN+rVV10 relaxation in a fixed cell, 11 runs (54 atoms, 96 k-points): from 50 s (5 steps) to 3.8 min (9 steps) on 16 vCPUs, summing to 26 min.", "r²SCAN+rVV10 single point with band energies, 3 runs (54 atoms, 24 k-points, bands at 48 k-points): 13 to 36 s each on 16 vCPUs, summing to 82 s.", "Together these used 7.3 vCPU-hours."]}}